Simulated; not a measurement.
{"formula": "Sc6BiSb2Se3", "space_group": "C2/m", "property": "relaxed structure and formation energy", "method": {"name": "r²SCAN", "program": "dft", "known_error": "On compounds other than oxides and halides in our tests, it missed measured formation enthalpies by 0.06 eV per atom and volumes by 1.6% on average. Its competing phases and elements may have used any of our builds. Put on one zero, their energies agreed within 0.13 meV per atom in nine of ten, but about one magnetic run in fifty ended in another state."}, "notes": ["A learned potential took the relaxation's first steps, and DFT finished it. No distortion of lower symmetry was looked for, except any that an order of spins or orbitals brings, so the crystal may be unstable against one.", "The values with spin–orbit coupling rest on a further run, with no atom moved. All the others leave it out.", "The hull is built from a list of measured and predicted phases of these elements, in the same method. Most of those were relaxed by a learned potential and then loosely by DFT, which in a few left the potential's cell as it was.", "In our tests the cohesive energies of 22 transition metals missed by 0.4 eV per atom on average, and a compound carries its elements' errors in proportion.", "Without spin–orbit coupling, which lowers free atoms of Tl, Pb, Bi and Po, the cohesive energy is too high.", "The states at the Fermi level are averaged over about 0.1 eV.", "A label such as Sc1 counts that element's sites, in the structure's order.", "Our list of phases has no other structure of this formula, so none was compared."], "structure": {"cell": {"a": 17.597, "b": 4.013, "c": 8.084, "beta": 103.86}, "sites": [["Sc", "4i", 0.1643, 0, 0.5895], ["Sc", "4i", 0.1726, 0, 0.0775], ["Sc", "4i", 0.4969, 0, 0.2652], ["Bi", "2a", 0, 0, 0], ["Sb", "4i", 0.3336, 0, 0.6679], ["Se", "2c", 0, 0, 0.5], ["Se", "4i", 0.3341, 0, 0.1676]], "relaxed_in": "r²SCAN", "before_relaxation": {"source": "a calculated one from the Alexandria database", "space_group": "C2/m", "cell": {"a": 17.681, "b": 4.009, "c": 8.116, "beta": 104.38}, "sites": [["Sc", "4i", 0.164, 0, 0.5902], ["Sc", "4i", 0.1737, 0, 0.0751], ["Sc", "4i", 0.496, 0, 0.2671], ["Bi", "2a", 0, 0, 0], ["Sb", "4i", 0.334, 0, 0.6692], ["Se", "2c", 0, 0, 0.5], ["Se", "4i", 0.3342, 0, 0.1686]]}}, "values": {"formation_energy_eV_per_atom": -1.4, "energy_above_hull_meV_per_atom": 44, "cohesive_energy_eV_per_atom": 4.66, "band_gap_eV": 0.0, "states_at_fermi_level_per_eV_per_atom": 0.5, "unenhanced_sommerfeld_coefficient_mJ_per_K2_per_mol_of_atoms": 1.17, "density_g_per_cm3": 5.75, "volume_Å3_per_atom": 23.09, "magnetic_order": "none", "formation_energy_with_spin_orbit_eV_per_atom": -1.395, "band_gap_with_spin_orbit_eV": 0.0, "states_at_fermi_level_with_spin_orbit_per_eV_per_atom": 0.5, "dimensions_of_bonding": 3, "is_polar": false, "nearest_neighbours_Å": {"Sc–Se": 2.75, "Sc–Sb": 2.89, "Sc–Bi": 2.95}, "neighbours": {"Sc1": "3 Se (2 at 2.80 and 1 at 2.81 Å) and 3 Sb (1 at 2.89 and 2 at 2.90 Å)", "Sc2": "3 Se (1 at 2.76 and 2 at 2.80 Å), 2 Sb at 2.89 Å and 1 Bi at 2.95 Å", "Sc3": "3 Se (2 at 2.75 and 1 at 2.78 Å), 1 Sb at 2.90 Å and 2 Bi at 2.95 Å", "Bi": "6 Sc at 2.95 Å [octahedron, angles 86 to 94°]", "Sb": "6 Sc (3 at 2.89 and 3 at 2.90 Å) [octahedron, angles 87 to 95°]", "Se1 and Se2": "6 Sc at 2.75 to 2.81 Å [SeSc₆ octahedron, angles 86 to 94°]"}, "shortest_distances_of_other_pairs_Å": {"Sc–Sc": 3.77}, "lowest_mixture_of_other_formulas": [{"formula": "Sc2SbSe", "space_group": "Pnma", "share_of_atoms": 0.667, "formation_energy_eV_per_atom": -1.494, "structure_is_by_analogy": true}, {"formula": "ScBi", "space_group": "P6_3/mmc", "share_of_atoms": 0.167, "formation_energy_eV_per_atom": -0.85, "structure_is_from": "our own calculations"}, {"formula": "ScSe", "space_group": "P6_3/mmc", "share_of_atoms": 0.167, "formation_energy_eV_per_atom": -1.836, "structure_is_by_analogy": true}], "energy_above_that_mixture_meV_per_atom": 44}, "notes_on_the_results": {"notes": ["Through its 3 Se, each Sc shares edges with 3 Sc, and corners with 9 Sc (Sc–Se–Sc 91 to 180°). That count leaves out Bi and Sb.", "The formation energy is relative to hcp Sc (ferromagnetic in r²SCAN, unlike the real metal; the moments lower that metal by about 40 meV per Sc atom), rhombohedral Bi, rhombohedral Sb and trigonal Se.", "The ScSe in the mixture lies 33 meV per atom below a measured form, which is in space group Fm-3m (COD 1537916).", "No lower state came from starting with parallel or opposed spins."]}, "run_times": {"relaxation_and_ground_state": ["The learned potential PET-MAD, first guess at the structure, which DFT may not use (12 atoms): 9 s on 4 vCPUs (AMD EPYC).", "r²SCAN single point, 2 runs (12 atoms): 18 s (135 k-points, light settings) and 24 s (36 k-points, spin-polarised) on 4 vCPUs (Intel Xeon).", "r²SCAN single point, 10 runs (12 atoms): from 11 s to 21 s (both of those: 135 k-points, spin-polarised, light settings) on 16 vCPUs (Intel Xeon), summing to 2.4 min.", "r²SCAN relaxation (12 atoms, 135 k-points, 5 steps): 20 s on 16 vCPUs (Intel Xeon).", "r²SCAN single point with band energies (12 atoms, 160 k-points, bands at 239 k-points): 23 s on 16 vCPUs (Intel Xeon).", "r²SCAN single point with density of states (12 atoms, 80 k-points, 640-point k-mesh for the density of states): 20 s on 16 vCPUs (Intel Xeon).", "r²SCAN+SOC single point with density of states (12 atoms, 80 k-points, 640-point k-mesh for the density of states): 2.5 min on 16 vCPUs (Intel Xeon).", "Together these used 1.7 vCPU-hours."]}}